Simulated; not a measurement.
{"formula": "La2MoO6", "space_group": "I4_1/acd", "property": "point defect", "of": {"defect": "La vacancy"}, "method": {"name": "HSE06 supercell at one k-point, with the atoms held where r²SCAN left them after a search in PBEsol, and corrected for its size", "program": "VASP 6.6.1, with our DFT code for the band gap and the permittivities, and pydefect 0.10.1 for the correction", "known_error": "This sort of defect wasn't checked systematically, but donors' levels deeper than 0.1 eV were 0.3 eV from measured ones on average, and anion vacancies' 0.5 eV."}, "notes": ["Charges from +3 to −3 were calculated, in a supercell of 144 atoms whose images lie 11.6 Å apart. There, at one mean-value k-point, away from Γ, VASP relaxed 60 defect structures with PBEsol, and then, with r²SCAN, the best at each charge that the defect held. A relaxation stops, often at its first step in the second functional, once it is predicted to gain under 4 meV more in the first or 8 meV in the second, and that gain is counted. One that runs out of steps may have up to 50 meV left. The size correction (after Kumagai and Oba) uses a static permittivity of 13.6 to 15.5 by axis.", "At a charge of −1 or above, the vacancy's holes can bond the anions around it in many ways. So further starting structures brought those anions together, or moved one towards the empty site. The most promising new structures, if any, were also relaxed in r²SCAN, and count where it finds them clearly lower. A still lower one isn't ruled out.", "Each charge's spin was chosen at a k-point that splits degenerate levels, and in PBEsol unless another came close there, so a higher one may be the true one. Only the nearest neighbours are listed, so longer bonds may be left out.", "The remaining notes are on the crystal's structure and ground state.", "In a wide-gap oxide of Ti, V, Nb, Ta, Mo or W, the gap in r²SCAN is typically 0 to 15% below the measured edge of absorption, by our tests."], "caution": "Some of these results are doubtful; see the notes after them.", "values": {"host_band_gap_eV": 4.0, "stable_charges": null, "transition_levels": [{"charges": "+3/+2", "above_valence_band_eV": 0.63, "below_conduction_band_eV": 3.37}, {"charges": "+2/+1", "above_valence_band_eV": 1.2, "below_conduction_band_eV": 2.8}, {"charges": "+1/0", "above_valence_band_eV": 1.54, "below_conduction_band_eV": 2.46}, {"charges": "0/-3", "above_valence_band_eV": null, "below_conduction_band_eV": null}]}, "structure": {"origin_choice": 2, "cell": {"a": 5.8, "c": 32.116}, "sites": [["La", "16d", 0, 0.25, 0.0385], ["Mo", "8a", 0, 0.25, 0.375], ["O", "16e", 0.2439, 0, 0.25], ["O", "32g", 0.1667, 0.0816, 0.8398]], "relaxed_in": "r²SCAN", "starting_structure": "a calculated one from the Materials Project"}, "ground_state": {"method": "r²SCAN", "program": "our DFT code", "energy_above_hull_meV_per_atom": 0, "magnetic_order": "none"}, "notes_on_the_results": {"notes": ["VASP then ran HSE06 on seven of the defect's structures and on the perfect cell, with the atoms held. Those are the states that were stable in r²SCAN or might become so, and the hybrid hasn't tested any other charge. The valence-band top is the perfect cell's highest level, moved by r²SCAN's step from its k-point to the true top, and the gap of 4.0 eV is HSE06's by our DFT code.", "The study in r²SCAN has these doubts. The closed shell at a charge of −1 came out unstable beside a stable open one, from whose structure it wasn't started. So a lower form or spin of it may have been missed, and its energy and levels aren't settled. That charge may be the lowest in mid-gap, so the energy there isn't settled. The hybrid ran only on its structures, so a level beside a charge of −1 isn't settled here either.", "As the Fermi level rises through the gap, the defect's charge seems to go from +3 to +2, then +1, then 0, then −3. (+3/+2) lies 0.63 eV above the valence-band top and 3.37 eV below the conduction-band bottom. (+2/+1) lies 1.20 eV above the valence-band top and 2.80 eV below the conduction-band bottom. (+1/0) lies 1.54 eV above the valence-band top and 2.46 eV below the conduction-band bottom. (0/−3) isn't settled, and came out 1.82 eV above the valence-band top and 2.18 eV below the conduction-band bottom. It takes more than one electron at once (negative U), and there the charge −1 lies 0.22 eV higher and −2 lies 0.17 eV higher.", "Counting from the valence-band top, the study from r²SCAN's energies, in the same gap, has (+3/+2) at 0.49 eV; (+2/+1) at 1.18 eV; (+1/0) at 1.42 eV; (0/−3) at 1.74 eV. Not all of that study's levels are settled.", "At a charge of −3, its 8 nearest O (at first 2.37 to 2.72 Å away) move about 0.3 Å outwards. At a charge of 0, with one unpaired electron and 95% of the atoms' spin on two O, one O atom nearby moves 1.3 Å towards the site, and then has 1 O at 1.35 Å. At a charge of +1, one O atom nearby moves 2.4 Å, into the empty site, and then has 2 O at 1.46 to 1.49 Å. At a charge of +2, with one unpaired electron and 97% of the atoms' spin on three O, one O atom nearby moves 2.4 Å, into the empty site, and then has 2 O at 1.36 Å. At a charge of +3, with two unpaired electrons and 97% of the atoms' spin on four O, one O atom nearby moves 1.4 Å, and then has 1 O at 1.36 Å, while one other O atom moves 1.3 Å towards the site, and 4 atoms have between them formed 2 O–O bonds of 1.31 to 1.36 Å.", "At a charge of 0, HSE06 leaves a force of 1.5 eV/Å, net of any in the perfect cell, on an atom, so that state might gain up to some tenths of an eV by relaxing.", "In the study in r²SCAN, the last hole at a charge of +3 is bound hardly more deeply, if at all, than one that traps itself in the perfect crystal, which gains 0.57 eV with its self-interaction avoided. So it may belong or pass to the host, and that charge may not be stable. In such a compound of Mo, HSE06's gap may be too wide as well as too narrow, and the levels' depths err with it."]}, "run_times": {"this_property": ["Our DFT code, r²SCAN single point (36 atoms, 25 k-points): 23 s on 4 vCPUs (AMD EPYC).", "Our DFT code, HSE06 single point with band energies (36 atoms, 25 k-points, bands at 3 k-points): 5.9 min on 16 vCPUs (AMD EPYC).", "Our DFT code, r²SCAN single point with band energies (36 atoms, 49 k-points, bands at 4 k-points): 15 s on 16 vCPUs (AMD EPYC).", "Our DFT code, r²SCAN DFPT Γ-point phonons, permittivity and Born charges with their ground state (36 atoms, 25 k-points, further k-points of its own for the field's response): 2.3 min on 16 vCPUs (AMD EPYC).", "pydefect, finite-size charge corrections, 74 runs: 2 to 4 s each on 4 vCPUs, summing to 3.8 min.", "Its runs, timed or not, include those on the perfect crystal, and the semilocal search for the defect's structures."]}}